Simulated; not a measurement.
{"formula": "Ge2ON2", "space_group": "Cmc2_1", "property": "point defect", "of": {"defect": "interstitial H"}, "method": {"name": "DD-RSH-CAM supercell at one k-point, with the atoms held where r²SCAN left them after a search in PBEsol, and corrected for its size", "program": "VASP 6.6.1, with our DFT code for the band gap and the permittivities, and pydefect 0.10.1 for the correction", "known_error": "Hydrogen's levels were 0.13 eV from measured ones on average in eight semiconductors, though in wide gaps it came out deep where a shallow state is also seen."}, "notes": ["Charges from +1 to −1 were calculated, in a supercell of 60 atoms whose images lie 9.8 Å apart. There, at one mean-value k-point, away from Γ, VASP relaxed eleven defect structures with PBEsol, and then, with r²SCAN, the best at each charge that the defect held. A relaxation stops, often at its first step in the second functional, once it is predicted to gain under 4 meV more in the first or 8 meV in the second, and that gain is counted. One that runs out of steps may have up to 50 meV left. The size correction (after Kumagai and Oba) uses a static permittivity of 6.6 to 7.6 by axis.", "VASP then ran DD-RSH-CAM on four of the defect's structures and on the perfect cell, with the atoms held. Those are the states that were stable in r²SCAN or might become so, and the hybrid hasn't tested any other charge. The valence-band top is the perfect cell's highest level, moved by r²SCAN's step from its k-point to the true top, and the gap of 5.7 eV is DD-RSH-CAM's by our DFT code. DD-RSH-CAM's share of exact exchange falls from 100% at short range to 26% at long range, which is the inverse of the crystal's electronic permittivity, and is half way between at 0.4 Å.", "Only its likeliest places were calculated, so a lower one may have been missed. Only the nearest neighbours are listed, so longer bonds may be left out.", "In our tests on nine oxides of Zn, Cd or main-group metals, DD-RSH-CAM's gap was always wider than the measured one, by 0.7 eV on average. So this gap may be too wide, and levels may lie nearer one edge or both than is given.", "The remaining notes are on the crystal's structure and ground state.", "The gap in r²SCAN is typically 20 to 30% too narrow, by our tests."], "caution": "Some of these results are doubtful; see the notes after them.", "values": {"host_band_gap_eV": 5.72, "stable_charges": [1, -1], "transition_levels": [{"charges": "+1/-1", "above_valence_band_eV": 4.73, "below_conduction_band_eV": 0.99}]}, "structure": {"cell": {"a": 9.33, "b": 5.775, "c": 5.124}, "sites": [["Ge", "8b", 0.1751, 0.1542, 0], ["O", "4a", 0, 0.2404, 0.0817], ["N", "8b", 0.2083, 0.1283, 0.6508]], "relaxed_in": "r²SCAN", "starting_structure": "a measured one from the Crystallography Open Database"}, "ground_state": {"method": "r²SCAN", "program": "our DFT code", "energy_above_hull_meV_per_atom": 4, "magnetic_order": "none"}, "notes_on_the_results": {"notes": ["As the Fermi level rises through the gap, the defect's charge goes from +1 to −1. (+1/−1) lies 4.73 eV above the valence-band top and 0.99 eV below the conduction-band bottom. It takes more than one electron at once (negative U), and there the charge 0 lies 0.90 eV higher by a hydrogen-like estimate.", "Counting from the valence-band top, the study from r²SCAN's energies, in HSE06's gap of 4.4 eV, has (+1/−1) at 3.72 eV. That puts (+1/−1) 0.71 eV below HSE06's conduction-band bottom.", "At a charge of +1, it has 1 N at 1.06 Å. At a charge of −1, it has 1 Ge at 1.57 Å, and one O atom has moved 0.7 Å away from it.", "At a charge of −1, DD-RSH-CAM leaves a force of 0.9 eV/Å, net of any in the perfect cell, on an atom, so that state might gain up to some tenths of an eV by relaxing.", "The remaining notes are on the crystal's structure and ground state.", "Only estimates put some other structures of this formula higher, so one may still be lower. They rest partly on a stored DFT result in VASP's r²SCAN, shifted by a fit to the scale of our DFT code's r²SCAN, and partly on structures that a learned potential relaxed, and DFT didn't."]}, "run_times": {"this_property": ["Our DFT code, r²SCAN DFPT permittivity and Born charges with their ground state (10 atoms, 72 k-points, further k-points of its own for the field's response): 17 s on 16 vCPUs (Intel Xeon).", "Our DFT code, RPA@r²SCAN dielectric matrix at one q-point with its ground state (10 atoms, 4 k-points, 1,239 empty bands, 150 eV screening cutoff): 22 s on 16 vCPUs (AMD EPYC).", "Our DFT code, DD-RSH-CAM single point (10 atoms, 48 k-points): 25 s on 16 vCPUs (AMD EPYC).", "Our DFT code, DD-RSH-CAM's screened stand-in single point with band energies (10 atoms, 48 k-points, bands at 2 k-points): 54 s on 16 vCPUs (AMD EPYC).", "Our DFT code, r²SCAN single point (10 atoms, 72 k-points): 11 s on 4 vCPUs (AMD EPYC).", "Our DFT code, HSE06 single point with band energies (10 atoms, 48 k-points, bands at 2 k-points): 41 s on 16 vCPUs (AMD EPYC).", "Our DFT code, r²SCAN single point with band energies (10 atoms, 180 k-points, bands at 4 k-points): 15 s on 4 vCPUs (AMD EPYC).", "Our DFT code, r²SCAN DFPT Γ-point phonons, permittivity and Born charges with their ground state (10 atoms, 72 k-points, further k-points of its own for the field's response): 11 s on 16 vCPUs (AMD EPYC).", "pydefect, finite-size charge corrections, 16 runs: 2 to 4 s each on 4 vCPUs, summing to 37 s.", "Its runs, timed or not, include those on the perfect crystal, and the semilocal search for the defect's structures."]}}